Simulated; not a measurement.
{"formula": "SbAt3Cl8", "space_group": "P-1", "property": "relaxed structure and formation energy", "method": {"name": "r²SCAN+rVV10", "program": "our DFT code", "known_error": "On crystals of molecules or chains in our tests, it missed measured formation enthalpies by 0.07 eV per atom and volumes by 3% on average."}, "notes": ["A learned potential took the relaxation's first steps, and DFT finished it. No distortion of lower symmetry was looked for, except any that an order of spins or orbitals brings, so the crystal may be unstable against one.", "The values with spin–orbit coupling rest on a further run, with no atom moved. All the others leave it out. In our tests on six compounds, our DFT code and VASP differed by 0.01 eV per atom on average in the coupling's effect on the formation energy.", "The hull is built from a list of measured and predicted phases of these elements, in the same method. Most of those were relaxed by a learned potential and then loosely by DFT, which in a few left the potential's cell as it was.", "A label such as At1 counts that element's sites, in the structure's order.", "Our list of phases has no other structure of this formula, so none was compared.", "Nearly all the compounds of At from which the hull is built are copies of like elements' compounds, so a missing competing phase is likelier than usual.", "Spin–orbit coupling, left out unless a result names it, is strong in At. In our r²SCAN tests it raised four astatides' formation energies by 0.2 eV per At atom, lowered KAtF₄'s by as much, and narrowed the astatides' gaps by up to 0.9 eV.", "Astatine has no stable isotope, so this crystal is radioactive.", "Its two gaps alone don't show whether spin–orbit coupling has inverted the bands.", "With spin–orbit coupling a gap in r²SCAN+rVV10 is usually too narrow, unless the bands are inverted, so it needn't be nearer the real one than the gap without."], "caution": "Some of these results are doubtful; see the notes after them.", "values": {"formation_energy_eV_per_atom": -0.638, "energy_above_hull_meV_per_atom": 5, "band_gap_eV": 0.96, "gap_is_direct": false, "least_direct_gap_eV": 0.98, "density_g_per_cm3": 4.48, "volume_Å3_per_atom": 31.99, "magnetic_order": "none", "formation_energy_with_spin_orbit_eV_per_atom": -0.669, "band_gap_with_spin_orbit_eV": 0.7, "least_direct_gap_with_spin_orbit_eV": 0.71, "dimensions_of_bonding": 1, "is_polar": false, "nearest_neighbours_Å": {"Sb–Cl": 2.36, "At–Cl": 2.47, "At–At": 3.06}, "neighbours": {"Sb": "6 Cl (2 at 2.36, 2 at 2.38 and 2 at 2.48 Å) [SbCl₆ octahedron]", "At1": "2 At at 3.06 Å (180° apart)", "At2": "2 Cl at 2.47 and 2.85 Å and 1 At at 3.06 Å", "Cl1 and Cl3": "1 Sb at 2.36 to 2.38 Å", "Cl2": "1 Sb at 2.48 Å and 1 At at 2.85 Å (Sb–Cl–At 108°)", "Cl4": "1 At at 2.47 Å"}, "lowest_mixture_of_other_formulas": [{"formula": "AtCl", "space_group": "P2_1/c", "share_of_atoms": 0.333, "formation_energy_eV_per_atom": -0.334, "structure_is_by_analogy": true}, {"formula": "AtCl3", "space_group": "P-1", "share_of_atoms": 0.333, "formation_energy_eV_per_atom": -0.494, "structure_is_by_analogy": true}, {"formula": "SbCl3", "space_group": "Pnma", "share_of_atoms": 0.333, "formation_energy_eV_per_atom": -1.099, "structure_is_from": "the Materials Project"}], "energy_above_that_mixture_meV_per_atom": 5}, "structure": {"cell": {"a": 7.101, "b": 7.053, "c": 7.784, "alpha": 86.91, "beta": 97.64, "gamma": 96.15}, "sites": [["Sb", "1a", 0, 0, 0], ["At", "1g", 0, 0.5, 0.5], ["At", "2i", 0.3477, 0.7332, 0.6878], ["Cl", "2i", 0.1156, 0.0373, 0.2957], ["Cl", "2i", 0.1773, 0.7162, 1.0008], ["Cl", "2i", 0.2703, 0.2013, 0.924], ["Cl", "2i", 0.4891, 0.2498, 0.574]], "relaxed_in": "r²SCAN+rVV10", "before_relaxation": {"source": "a guess, made by putting other elements into another crystal's structure, with its cell estimated from like compounds, by learned potentials and a fit to DFT's volumes", "space_group": "P-1", "cell": {"a": 7.222, "b": 7.452, "c": 7.964, "alpha": 92.05, "beta": 95.17, "gamma": 99.18}, "sites": [["Sb", "1a", 0, 0, 0], ["At", "1g", 0, 0.5, 0.5], ["At", "2i", 0.3464, 0.7458, 0.6745], ["Cl", "2i", 0.1022, 0.028, 0.2891], ["Cl", "2i", 0.16, 0.734, 0.9727], ["Cl", "2i", 0.2751, 0.1956, 0.9441], ["Cl", "2i", 0.485, 0.2508, 0.5803]]}}, "notes_on_the_results": {"notes": ["The strongest bonds, judged by their lengths, form chains, and the shortest contact between those is Cl–Cl at 3.30 Å.", "The formation energy is relative to rhombohedral Sb, solid At₂ (a calculated form, as the solid has never been made) and Cl₂ molecules.", "No moments survive from a start with parallel spins.", "The band gap is indirect, from a point near k = (0.19, 0.13, −0.1) to a point near k = (0.12, 0, −0.1). At their nearest, the two edges' k-points lie 0.13 Å⁻¹ apart. The least direct gap lies at a point near k = (0.16, 0.09, −0.09). Here k is in the reciprocal axes of the conventional cell.", "At its size, the gap in r²SCAN+rVV10 is typically 20 to 40% too narrow, by our tests, and can be under half the real one."]}, "run_times": {"relaxation_and_ground_state": ["The learned potential PET-MAD, first guess at the structure, which DFT may not use (12 atoms): 14 s on 4 vCPUs (Intel Xeon).", "Our DFT code, r²SCAN+rVV10 single point (12 atoms, 30 k-points, spin-polarised): 25 s on 16 vCPUs (Intel Xeon).", "Our DFT code, r²SCAN+rVV10 single point (12 atoms, 36 k-points): 41 s on 4 vCPUs (Intel Xeon).", "Our DFT code, r²SCAN+rVV10 relaxation, unconverged (12 atoms, 30 k-points, 31 steps): 5.9 min on 16 vCPUs (Intel Xeon).", "Our DFT code, r²SCAN+rVV10 relaxation, 2 runs (12 atoms, 2 steps): 28 s (30 k-points) and 31 s (120 k-points) on 16 vCPUs (Intel Xeon).", "Our DFT code, r²SCAN+rVV10 single point with band energies, 3 runs (12 atoms, 64 k-points): from 13 s (bands at 30 k-points) to 20 s (bands at 39 k-points) on 16 vCPUs, summing to 52 s.", "Our DFT code, r²SCAN+rVV10+SOC single point with band energies, 2 runs (12 atoms, 36 k-points): 61 s (bands at 16 k-points) and 25 min (with a search for the band edges over many further k-points) on 16 vCPUs (Intel Xeon).", "Together these used 9.1 vCPU-hours."]}}